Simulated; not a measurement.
{"formula": "SrIn2Se4", "space_group": "Cccm", "property": "electronic permittivity and Born charges", "method": {"name": "HSE06 perturbation theory, with the ions held, on the structure from r²SCAN+rVV10", "program": "dft", "known_error": "In our tests of HSE06 on 19 crystals without moments, the electronic permittivity was typically 2% from the measured one, and at worst 35% too low."}, "notes": ["The indices and the reflectance, at normal incidence, hold well below the gap and above the vibrations, and the polarisability is by Clausius and Mossotti's relation. A single permittivity is a mean over directions, and the single index and the reflectance follow from the mean electronic permittivity. The principal indices are listed lowest first, and the birefringence is their spread.", "Tensors have x along a and y in the plane of a and b, and a Born tensor is that of the atom at its site's listed position, with a row for each direction of the field. An element's sites are numbered in the structure's order.", "The structure's stability wasn't tested in HSE06.", "The remaining notes are on the crystal's structure and ground state.", "The gap in r²SCAN+rVV10 is typically 20 to 30% too narrow, by our tests."], "caution": "Some of these results are doubtful; see the notes after them.", "structure": {"cell": {"a": 6.765, "b": 10.898, "c": 11.023}, "sites": [["Sr", "4a", 0, 0, 0.25], ["In", "8l", 0.003, 0.2725, 0], ["Se", "8k", 0.25, 0.25, 0.1805], ["Se", "8l", 0.2209, 0.9293, 0]], "relaxed_in": "r²SCAN+rVV10", "starting_structure": "a calculated one from the Alexandria database"}, "values": {"electronic_permittivity": 6.01, "refractive_index": 2.45, "principal_refractive_indices": [2.32, 2.344, 2.674], "birefringence": 0.354, "reflectance_below_the_gap": 0.177, "electronic_polarisability_Å3_per_formula_unit": 30.3, "electronic_permittivity_tensor": [[7.15, 0, 0], [0, 5.49, 0], [0, 0, 5.38]], "born_charges_e": [{"site": "Sr", "mean": 2.63, "tensor": [[2.06, 0, 0], [0, 2.86, 0], [0, 0, 2.97]]}, {"site": "In", "mean": 2.85, "tensor": [[3.74, -0.19, 0], [0.08, 2.48, 0], [0, 0, 2.33]]}, {"site": "Se1", "mean": -2.07, "tensor": [[-2.38, -0.27, 0], [-0.34, -1.67, 0], [0, 0, -2.15]]}, {"site": "Se2", "mean": -2.1, "tensor": [[-2.39, 0.07, 0], [0.16, -2.25, 0], [0, 0, -1.67]]}]}, "ground_state": {"method": "r²SCAN+rVV10", "program": "dft", "energy_above_hull_meV_per_atom": 9, "magnetic_order": "none"}, "notes_on_the_results": {"notes": ["Those differ slightly, which adds to the error of any difference between the runs, and can by itself fail a check.", "The field's first k-mesh was too coarse, so HSE06's response is from a finer one.", "The remaining notes are on the crystal's structure and ground state.", "The crystal lies 9 meV per atom above another structure of this formula, one from the Materials Project in space group Fddd."]}, "run_times": {"this_property": ["HSE06 single point (14 atoms, 16 k-points): 18 s on 16 vCPUs (Intel Xeon).", "HSE06 DFPT permittivity and Born charges with their ground state (14 atoms, 16 k-points): 13 min on 32 vCPUs (Intel Xeon).", "r²SCAN DFPT permittivity and Born charges with their ground state (14 atoms, 16 k-points): 2.2 min on 16 vCPUs (Intel Xeon).", "r²SCAN DFPT permittivity and Born charges with their ground state (14 atoms, 48 k-points, further k-points of its own for the field's response): 27 s on 16 vCPUs (AMD EPYC).", "HSE06 DFPT permittivity and Born charges with their ground state (14 atoms, 63 k-points, further k-points of its own for the field's response): 4.2 min on 32 vCPUs (Intel Xeon).", "Together these used 10 vCPU-hours."]}}